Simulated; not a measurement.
{"formula": "FeSb2O4", "space_group": "P4_2/mbc", "property": "the electronic and static permittivities, Born charges and optical vibrations at Γ", "method": {"name": "the dielectric response, starting from the crystal as relaxed in PBE0", "program": "our DFT code", "run_in": "PBE0", "as_run": ["Our DFT code calculated the response to a field and the vibrations at Γ by perturbation theory in PBE0, for the relaxed crystal, in its magnetic order. The force constants come from a coarser k-mesh than usual, on which soft polar vibrations come out too soft."], "by_quantity": ["birefringence: PBE0, of the electrons alone, at long wavelengths; in size", "refractive index: PBE0, of the electrons alone, at long wavelengths"], "in_general": "Perturbation theory gives the electronic permittivity and, except in most magnets, the Born charges. Where it can't take the ground state's functional, another stands in. Harmonic vibrations give the ions' part. Against measurements, r²SCAN's electronic permittivity was typically 5% off (HSE06's 2%), at worst 31% high or 66% low, and the top frequency 3%. Across 120 crystals, r²SCAN's static permittivity was typically 4% off below 20, and 21% above. Our DFT code gives the electrons' response and force constants. A repeat uses VASP. Our own scripts take slopes where runs give only forces or Berry phases, impose symmetry and sum rules, find the modes, and apply Gonze and Lee's formulas."}, "notes": ["Our DFT code calculated the response to a field and the vibrations at Γ by perturbation theory in PBE0, for the relaxed crystal, in its magnetic order. The force constants come from a coarser k-mesh than usual, on which soft polar vibrations come out too soft."], "caution": "Some of these results are doubtful; see the notes after them.", "values": {"electronic_permittivity": 4.23, "static_permittivity": null, "refractive_index": 2.056, "birefringence": 0.079, "lowest_optical_vibration_at_Γ_in_cm⁻¹": -106, "highest_vibration_at_Γ_without_the_longitudinal_shift_in_cm⁻¹": 750, "highest_vibration_at_Γ_with_the_longitudinal_shift_in_cm⁻¹": 750}, "structure": {"cell": {"a": 8.704, "c": 5.919}, "sites": [["Fe", "4d", 0, 0.5, 0.25], ["Sb", "8h", 0.1667, 0.1778, 0], ["O", "8g", 0.1804, 0.6804, 0.25], ["O", "8h", 0.138, 0.3982, 0]], "relaxed_in": "PBE0", "starting_structure": "a measured one from the Crystallography Open Database"}, "notes_on_the_results": {"notes": ["Electronic permittivity ε∞, with the ions held: 4.12 in the plane of a and b and 4.45 along c, with a mean of 4.23. Well below the gap and above the vibrations, the mean gives a refractive index of 2.056, and the birefringence is 0.079, with the higher index for a field along c.", "Born charges in e, as means over directions: Fe +2.41 (principal values +2.21, +2.40 and +2.63), Sb +3.08 (principal values +2.29, +3.42 and +3.55), O1 −2.17 (principal values −3.63, −1.92 and −0.97), O2 −2.12 (principal values −3.20, −1.79 and −1.37).", "The static permittivity is too unsure to count as a result. A vibration at Γ is imaginary, at 106i cm⁻¹, so in PBE0 the crystal would distort, unless zero-point motion or heat holds it. The ions' response holds only at a minimum. Moving the atoms along the vibration at 106i cm⁻¹ would lower the space group to C2/c or P2_1/c, or further, depending on how its components are combined. As calculated, the static permittivity would be 8.32 in the plane of a and b and 11.6 along c, with a mean of 9.40.", "Optical vibrations at Γ, without the longitudinal shift, run from 106i to 750 cm⁻¹, and number 81. The lowest one's kinetic energy is 93% O, and the highest one's 93% O. With the field that a long polar wave brings, the polar vibrations reach 731 cm⁻¹ at most, so the highest frequency is still the 750 of one that isn't polar.", "By site, the lowest vibration's kinetic energy is 65% O2 and 28% O1."], "on_the_method": {"caveats": ["The static permittivity is too unsure to count as a result. A vibration at Γ is imaginary, at 106i cm⁻¹, so in PBE0 the crystal would distort, unless zero-point motion or heat holds it."]}}, "run_times": {"this_calculation": ["Our DFT code, PBE0 DFPT Γ-point phonons with their ground state (28 atoms, 8 k-points, spin-polarised): 66 min on 32 vCPUs (AMD EPYC).", "Our DFT code, PBE0 single point (28 atoms, 16 k-points, spin-polarised): 60 s on 16 vCPUs (AMD EPYC).", "Our DFT code, PBE0 DFPT permittivity and Born charges with their ground state (28 atoms, 16 k-points, spin-polarised): 36 min on 32 vCPUs (Intel Xeon).", "Together these used 55 vCPU-hours."]}}